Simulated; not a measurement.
{"formula": "NbGe2", "space_group": "P6_422", "property": "electric field gradients and quadrupole couplings", "method": {"name": "r²SCAN", "program": "dft", "known_error": "In our tests on 74 crystals, 83 quadrupole couplings of various elements lay typically 10% from the measured ones, and within 25% four times in five, though small ones can be far off."}, "notes": ["The gradients are for atoms at rest. Vzz is the tensor's principal value of largest size. A coupling is the size of eQVzz/h, for the isotope's tabulated quadrupole moment Q (Stone, IAEA, INDC(NDS)-0833, 2021)."], "caution": "Some of these results are doubtful; see the notes after them.", "values": {"sites": {"Nb": {"Vzz_1e21_V_per_m2": 1.73, "asymmetry": 0.2, "Vzz_axis": "at right angles to c (towards a neighbouring Ge)", "isotope": "93Nb", "quadrupole_coupling_size_MHz": 13.4, "highest_NQR_line_MHz": 2.22}, "Ge": {"Vzz_1e21_V_per_m2": -8.79, "asymmetry": 0.66, "isotope": "73Ge", "quadrupole_coupling_size_MHz": 41.7, "highest_NQR_line_MHz": 6.69}}}, "structure": {"cell": {"a": 4.979, "c": 6.776}, "sites": [["Nb", "3c", 0.5, 0, 0], ["Ge", "6i", 0.1633, 0.3266, 0]], "relaxed_in": "r²SCAN", "starting_structure": "a calculated one from the Alexandria database"}, "ground_state": {"method": "r²SCAN", "program": "dft", "energy_above_hull_meV_per_atom": 0, "magnetic_order": "none"}, "notes_on_the_results": {"notes": ["By Löwdin's projections, Nb's d orbitals hold 4.48 electrons, and dxy + dx²−y² − (dxz + dyz)/2 − dz² is +0.07, with z along the axis of Vzz. These counts move charge from anions to cations, so they compare only between sites with like neighbours, and to about 0.03 electron. A positive imbalance makes Vzz more positive, but uneven p orbitals, which aren't counted, often outweigh it.", "At Ge, a coarser mesh of k-points may change the gradient by up to a quarter, or by 0.04 × 10²¹ V/m² where it is small."]}, "run_times": {"this_property": ["r²SCAN single point with electric field gradients (9 atoms, 3,468 k-points): 18 s on 16 vCPUs (AMD EPYC).", "r²SCAN single point with electric field gradients (9 atoms, 1,690 k-points): 30 s on 4 vCPUs (AMD EPYC).", "r²SCAN single point (9 atoms, 800 k-points): 23 s on 4 vCPUs (AMD EPYC).", "Together these used 8.3 vCPU-minutes."]}}